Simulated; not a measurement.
{"reaction": "[Ca(H₂O)₈]²⁺ + C₃H₂O₄²⁻ ⇌ [Ca(C₃H₂O₄)(H₂O)₇] + H₂O", "what": "Binding of C₃H₂O₄²⁻, to give Ca(II) with 1 × malonate, at a net charge of 0", "ligand": {"name": "malonate", "as_a_neutral_molecule": "C₃H₄O₄", "SMILES_without_its_movable_protons,_and_with_its_donors_numbered": "[O-:1]C(=[O:2])CC([O-:3])=[O:4]"}, "about": "An equilibrium in water at 25 °C and infinite dilution, of the sort that decides what wet etches, cleans and polishes dissolve and keep in solution. A complex here has one central atom, and is given in its lowest form found, with whatever number of bound waters that has. Ions and ligands are crossed to fill series, so many of these species would really precipitate, polymerise or react further, or form too slowly to be seen, and none of that is considered.", "series": ["Binding of C₃H₂O₄²⁻, to give M(II) with 1 × malonate, at a net charge of 0", "Binding of L, with a charge of −2, to give Ca(II) with 1 × L, at a net charge of 0", "Binding of C₃H₂O₄²⁻, to give Ca(II) with n × malonate, at a net charge of +2 − 2n"], "method": {"solvent": "There are two models of the water, both inside a continuum. The fuller one gives each solute 12 explicit outer waters, beyond any that are bound to its centre. The other has no outer waters. The continuum has no hydrogen bonds, and hydrates small or highly charged ions too weakly, so without outer waters a reaction that neutralises charge is often too favourable by many powers of ten.", "structures": "The learned potential OrbMol-v2, with a cheap continuum and corrections from DFT, searched the number of bound waters, the donors, the protons' places, the shape and the conformation. The lowest forms were then relaxed in B3LYP-D4 by PySCF, in C-PCM water with SMD's radii, with def2-SVP on H to F, def2-TZVP on heavier atoms (less the main groups' f functions), and diffuse functions on N, chalcogens and halogens. They were ranked by their free energy in ωB97M-V, the main method, less 8 kJ/mol for each bound water, which is our estimate of its gain from outer waters. The lowest was given outer waters, as were any close second and any likely form with one or two more bound waters, which may last only among outer ones. The lowest of those was then taken, by that method and the potential's vibrations, or by DFT's own where those were in doubt. It's used in every method. The model with no outer waters uses the form from which that cluster was begun, which needn't be its own lowest. Except under its clusters, a species is described below as it is with no outer waters.", "outer_waters": "The learned potential searched about 250 arrangements of the outer waters on that form, and B3LYP-D4 relaxed the whole of the likeliest cluster in which the solute keeps its protons and ligands. Its vibrations are from one-sided differences of DFT's forces, less the potential's estimate of their anharmonic error. A solute X has the chemical potential of X(H₂O)₁₂, less that of (H₂O)₁₂ at a twelfth of the liquid's concentration. One minimum so stands for the liquid's many arrangements. Bound waters may come off as it relaxes, which leaves more than 12 outer ones, and those further ones are subtracted at water's own chemical potential. The solute's conformation isn't searched again among the waters, so it may keep an inner hydrogen bond that they would really open. A free ligand, or an ion with only water's ligands, usually has the mean of two or three independent searches. Any CCSD(T) value with outer waters is ωB97M-V's, plus what CCSD(T) changes in the reaction without them, in which each proton is for this counted as H₃O⁺ less H₂O. There is none if a species has another form among the waters.", "free_energies": "All methods share the terms for nuclear motion: a rigid rotor with B3LYP-D4's unscaled harmonic vibrations, from differences of its forces, with Grimme's free-rotor entropy for modes under about 100 cm⁻¹. Small imaginary wavenumbers, which waters' nearly free turns often give, count as real. The terms include the spin's multiplicity and the symmetry number, which for a complex and its clusters is that of its donors on the nearest ideal polyhedron, halved if it's chiral and its ligand isn't. A linear complex has the whole molecule's, if that is larger. Other forms, conformers and orbital degeneracy aren't counted. Solutes are at 1 mol/L, and water is the pure liquid.", "energies": "Final energies are single points by PySCF, in the def2-TZVPD basis with density fitting, in SMD's continuum of water at 25 °C, with SMD18's radii for Br and I and at least 2 Å for each metal. Elements past Kr have def2's scalar-relativistic core potentials, and there is no other relativity, no spin–orbit coupling and no counterpoise correction. The second continuum is C-PCM, with 1.2 times the van der Waals radii (1.32 Å for H, and at least 2.4 Å for metals) and no surface tensions. The values in a vacuum are on the same structures. There most ions with two or more negative charges don't bind their last electrons, which only the basis holds in.", "water": "With outer waters, a water molecule's chemical potential is the step from (H₂O)₁₂ to (H₂O)₁₃, by the means of about 16 searches of each. Without them, it's that of one molecule in the continuum, at 55.34 mol/L.", "properties": "Charges, spins and Wiberg's bond orders are of ωB97M-V's orbitals in SMD, in intrinsic atomic orbitals that are built on the free atoms' Hartree–Fock orbitals. The frontier levels are that calculation's too, where the lowest empty one is often a diffuse state, and the dipole is about the centre of mass.", "tests": "Of 464 species that were searched again with twice the starts, 13 came out over 14 kJ/mol lower with outer waters, which is 2.5 powers of ten in a constant, and 13 as much higher. The largest fall was 25 kJ/mol. Of 925 searches of outer waters on ions that had several, 1 ended over 25 kJ/mol above their middle one, or the lower of two. Such a stray is left out, but wouldn't be noticed in a complex with a ligand, which nearly always has only one. In 189 reactions with no outer waters, ωB97M-V/def2-QZVPPD was 2.9 kJ/mol from the main method on average (4.2% of their free energies' mean size). In 189 reactions with no outer waters, ωB97M-V by Psi4 was 0.9 kJ/mol from the main method on average (1.3% of their free energies' mean size).", "runs": "The runs below include those on rival forms, whose warnings needn't apply to the forms that are used."}, "results": [{"model": "with 12 outer waters", "equation": "[Ca(H₂O)₈]²⁺ + C₃H₂O₄²⁻ ⇌ [Ca(C₃H₂O₄)(H₂O)₇] + H₂O", "known_error": "Against 553 binding constants that were measured, or follow from measured constants, ωB97M-V's values with 12 outer waters were 2.5 powers of ten off on average (50% of their mean size), with a mean error of +1.8. The other methods' average misses were: PBE0-D3(BJ) 3.3, r²SCAN-D4 2.9, CCSD(T) 2.5 (on 131). Between like-charged cases that differ only in the ion or the ligand, the 2741 changes were off by 67% of their measured mean size, and 92% of the 1754 of a power of ten or more had the right sign. Within one oxidation state, the 2708 changes were off by 67% of their measured mean size, and 92% of the 1736 of a power of ten or more had the right sign. The check of ωB97M-V, whose marks were 2 powers of ten, 50% and 85%, was missed. For the 172 with a ligand that we class, like this one, as binding by two donors, the mean error was +2.3, with a standard deviation of 1.8. For the 77 with this case's charges, the mean error was +2.1, with a standard deviation of 2.1. For the 14 with this ion, the mean error was +2.7, with a standard deviation of 3.2. For the 6 with this ligand, the mean error was +1.2, with a standard deviation of 2.1.", "scatter": "Independent searches of one solute's outer waters scatter by about 6 kJ/mol, which here is a standard deviation of about 1.4 in the value.", "log₁₀ K of binding": {"ωB97M-V": 3.4, "PBE0-D3(BJ)": 4.8, "r²SCAN-D4": 3.8}, "agreement": "The 3 methods agree in sign, and span 1.4, or 41% of ωB97M-V's value. They share the structures and the model of the water, whose errors aren't in that spread."}, {"model": "with no outer waters", "equation": "[Ca(H₂O)₉]²⁺ + C₃H₂O₄²⁻ ⇌ [Ca(C₃H₂O₄)(H₂O)₇] + 2 H₂O", "known_error": "Against 553 binding constants that were measured, or follow from measured constants, ωB97M-V's values with no outer waters were 9.3 powers of ten off on average (185% of their mean size), with a mean error of +9.3. The other methods' average misses were: PBE0-D3(BJ) 10.0, r²SCAN-D4 10.1, LC-ωPBE-D3(BJ) 10.4, CCSD(T) 9.1 (on 188). Between like-charged cases that differ only in the ion or the ligand, the 2741 changes were off by 121% of their measured mean size, and 93% of the 1754 of a power of ten or more had the right sign. Within one oxidation state, the 2708 changes were off by 120% of their measured mean size, and 93% of the 1736 of a power of ten or more had the right sign. The check of ωB97M-V, whose marks were 2 powers of ten, 50% and 85%, was missed. For the 172 with a ligand that we class, like this one, as binding by two donors, the mean error was +9.8, with a standard deviation of 4.6. For the 77 with this case's charges, the mean error was +10.2, with a standard deviation of 3.4. For the 14 with this ion, the mean error was +9.7, with a standard deviation of 5.2. For the 6 with this ligand, the mean error was +11.8, with a standard deviation of 3.9.", "log₁₀ K of binding": {"ωB97M-V": 10.4, "PBE0-D3(BJ)": 11.2, "r²SCAN-D4": 11.2, "LC-ωPBE-D3(BJ)": 10.6}, "agreement": "The 4 methods agree in sign, and span 0.8, or 8% of ωB97M-V's value. They share the structures and the model of the water, whose errors aren't in that spread.", "in_another_continuum": {"ωB97M-V in C-PCM": 14.7}}], "free_energy's_parts_kJ_per_mol": {"ωB97M-V energy in a vacuum": -1463.6, "ωB97M-V SMD solvation": 1396.2, "B3LYP-D4 nuclear motion, with spin and symmetry": 8.2, "total with no outer waters": -59.2, "ωB97M-V change to the model with outer waters": 39.6, "total with 12 outer waters": -19.5}, "species": [{"species": "[Ca(H₂O)₉]²⁺", "spin": "singlet", "coordination_number": 9, "shape": "tricapped trigonal prismatic", "bonds_to_the_centre": [{"donor": "H₂O", "B3LYP-D4_lengths_Å": [2.472, 2.479, 2.487, 2.487, 2.497, 2.512, 2.567, 2.656, 2.677], "ωB97M-V_bond_orders": [0.06, 0.06, 0.05, 0.06, 0.05, 0.05, 0.04, 0.04, 0.04]}], "ωB97M-V_charges_e": {"Ca": 1.75, "H₂O, on average": 0.03}, "most_positive_proton": {"on": "O", "ωB97M-V_charge_e": 0.421, "B3LYP-D4_bond_length_Å": 0.97}, "ωB97M-V_levels_eV": {"highest filled": -11.918, "lowest empty": 0.294}, "ωB97M-V_dipole_D": 3.21, "ωB97M-V_SMD_solvation_energy_kJ_per_mol": -825.2, "B3LYP-D4_zero_point_energy_kJ_per_mol": 558.8, "symmetry_number": 6, "searched": {"relaxations by the learned potential": 264, "constitutions ranked by DFT": 12, "forms that DFT began to relax": 6}, "other_forms": [{"form": "[Ca(H₂O)₈]²⁺", "spin": "singlet", "shape": "square antiprismatic", "donors": {"H₂O": 8}, "free_energy_above_it_with_no_outer_waters_kJ_per_mol": {"ωB97M-V": -18.5, "PBE0-D3(BJ)": -20.8, "r²SCAN-D4": -16.7, "LC-ωPBE-D3(BJ)": -23.5}}, {"form": "[Ca(H₂O)₇]²⁺", "spin": "singlet", "shape": "pentagonal bipyramidal", "donors": {"H₂O": 7}, "free_energy_above_it_with_no_outer_waters_kJ_per_mol": {"ωB97M-V": -15.8, "PBE0-D3(BJ)": -21.1, "r²SCAN-D4": -13.0, "LC-ωPBE-D3(BJ)": -25.9}}], "forms_compared_with_outer_waters": {"about": "Each is from its own search, and as DFT left it. Their free energies are by ωB97M-V and the learned potential's vibrations, and are unsure by about 10 kJ/mol. ", "forms": [{"form": "[Ca(H₂O)₈]²⁺", "spin": "singlet", "shape": "dodecahedral", "donors": {"H₂O": 8}, "free_energy_kJ_per_mol": 0}, {"form": "[Ca(H₂O)₈]²⁺", "spin": "singlet", "shape": "square antiprismatic", "donors": {"H₂O": 8}}]}, "its_clusters_with_outer_waters": [{"its_form_in_this_cluster": {"form": "[Ca(H₂O)₈]²⁺", "spin": "singlet", "shape": "dodecahedral", "donors": {"H₂O": 8}}, "hydrogen_bonds_given_to_the_outer_waters": 13, "hydrogen_bonds_taken_from_them": 6, "ωB97M-V_charge_on_them_e": 0.41, "B3LYP-D4_bonds_to_the_centre_Å": {"H₂O": [2.457, 2.47, 2.472, 2.488, 2.489, 2.501, 2.555, 2.726]}, "ωB97M-V_chemical_potential_less_that_with_no_outer_waters_kJ_per_mol": 3.6}, {"its_form_in_this_cluster": {"form": "[Ca(H₂O)₈]²⁺", "spin": "singlet", "shape": "square antiprismatic", "donors": {"H₂O": 8}}, "hydrogen_bonds_given_to_the_outer_waters": 13, "hydrogen_bonds_taken_from_them": 5, "ωB97M-V_charge_on_them_e": 0.48, "B3LYP-D4_bonds_to_the_centre_Å": {"H₂O": [2.448, 2.454, 2.456, 2.528, 2.542, 2.543, 2.567, 2.571]}, "ωB97M-V_chemical_potential_less_that_with_no_outer_waters_kJ_per_mol": 7.1}]}, {"species": "C₃H₂O₄²⁻", "spin": "singlet", "ωB97M-V_most_negative_donor's_charge_e": -0.79, "ωB97M-V_levels_eV": {"highest filled": -9.178, "lowest empty": 1.145}, "ωB97M-V_dipole_D": 4.65, "ωB97M-V_SMD_solvation_energy_kJ_per_mol": -908.0, "B3LYP-D4_zero_point_energy_kJ_per_mol": 134.9, "symmetry_number": 1, "searched": {"relaxations by the learned potential": 176, "constitutions ranked by DFT": 1, "forms that DFT began to relax": 2}, "its_clusters_with_outer_waters": [{"hydrogen_bonds_given_to_the_outer_waters": 0, "hydrogen_bonds_taken_from_them": 9, "ωB97M-V_charge_on_them_e": -0.65, "ωB97M-V_chemical_potential_less_that_with_no_outer_waters_kJ_per_mol": -29.5}, {"hydrogen_bonds_given_to_the_outer_waters": 0, "hydrogen_bonds_taken_from_them": 9, "ωB97M-V_charge_on_them_e": -0.65, "ωB97M-V_chemical_potential_less_that_with_no_outer_waters_kJ_per_mol": -34.2}, {"hydrogen_bonds_given_to_the_outer_waters": 0, "hydrogen_bonds_taken_from_them": 9, "ωB97M-V_charge_on_them_e": -0.63, "ωB97M-V_chemical_potential_less_that_with_no_outer_waters_kJ_per_mol": -34.3}]}, {"species": "[Ca(C₃H₂O₄)(H₂O)₇]", "spin": "singlet", "coordination_number": 8, "shape": "square antiprismatic", "bonds_to_the_centre": [{"donor": "carboxyl O of C₃H₂O₄", "B3LYP-D4_lengths_Å": [2.377], "ωB97M-V_bond_orders": [0.07]}, {"donor": "H₂O", "B3LYP-D4_lengths_Å": [2.479, 2.48, 2.488, 2.492, 2.508, 2.519, 2.522], "ωB97M-V_bond_orders": [0.06, 0.05, 0.05, 0.05, 0.06, 0.05, 0.05]}], "ωB97M-V_charges_e": {"Ca": 1.75, "C₃H₂O₄": -1.73, "H₂O, on average": -0.0}, "most_positive_proton": {"on": "O", "ωB97M-V_charge_e": 0.422, "B3LYP-D4_bond_length_Å": 0.97}, "ωB97M-V_levels_eV": {"highest filled": -9.708, "lowest empty": 0.494}, "ωB97M-V_dipole_D": 22.48, "ωB97M-V_SMD_solvation_energy_kJ_per_mol": -275.4, "B3LYP-D4_zero_point_energy_kJ_per_mol": 580.2, "symmetry_number": 1, "searched": {"relaxations by the learned potential": 660, "constitutions ranked by DFT": 84, "forms that DFT began to relax": 13}, "other_forms": [{"form": "[Ca(C₃H₂O₄)(H₂O)₅]", "spin": "singlet", "shape": "pentagonal bipyramidal", "donors": {"carboxyl O of C₃H₂O₄": 2, "H₂O": 5}, "free_energy_above_it_with_no_outer_waters_kJ_per_mol": {"ωB97M-V": -8.6, "PBE0-D3(BJ)": -8.3, "r²SCAN-D4": -3.0, "LC-ωPBE-D3(BJ)": -15.6}}, {"form": "[Ca(C₃H₂O₄)(H₂O)₆]", "spin": "singlet", "shape": "capped trigonal prismatic", "donors": {"carboxyl O of C₃H₂O₄": 1, "H₂O": 6}, "free_energy_above_it_with_no_outer_waters_kJ_per_mol": {"ωB97M-V": 0.4, "PBE0-D3(BJ)": -4.2, "r²SCAN-D4": 0.3, "LC-ωPBE-D3(BJ)": -5.7}}], "B3LYP-D4_harmonic_wavenumbers_cm⁻¹": "58i 10 34 40 55 57 64 77 79 98 103 105 112 119 121 129 132 137 144 159 166 180 184 187 204 212 221 227 243 243 248 256 266 272 274 291 294 318 364 384 399 406 418 460 466 472 478 597 652 685 705 736 810 846 938 972 985 1138 1258 1364 1422 1460 1547 1557 1566 1575 1576 1583 1594 1594 1617 3081 3153 3291 3409 3439 3754 3765 3769 3771 3817 3818 3820 3836 3844 3845 3847", "B3LYP-D4_atoms_Å": "Ca 0.000 0.000 0.000; O 0.336 -1.512 1.804; C 0.613 -1.266 3.018; O 1.661 -0.678 3.393; C -0.438 -1.675 4.054; C -1.746 -0.971 3.673; O -2.626 -1.626 3.049; O -1.829 0.264 3.939; H -0.568 -2.766 4.010; H -0.115 -1.375 5.058; O 0.251 2.339 -0.810; O 1.802 -0.144 -1.715; O -0.735 1.568 1.774; O -0.048 -2.379 -0.828; O -2.368 -0.704 0.435; O -1.228 0.151 -2.149; O 2.201 0.622 1.063; H 0.569 3.003 -0.179; H 0.794 2.470 -1.603; H 2.671 -0.053 -1.294; H 1.867 -0.946 -2.256; H -1.162 1.177 2.574; H -1.317 2.294 1.504; H -0.088 -2.884 0.000; H -0.814 -2.679 -1.341; H -3.054 -0.039 0.275; H -2.546 -1.035 1.346; H -2.118 -0.232 -2.184; H -1.305 1.006 -2.601; H 2.378 1.559 1.230; H 2.154 0.196 1.958", "forms_compared_with_outer_waters": {"about": "Each is from its own search, and as DFT left it. Their free energies are by ωB97M-V and the learned potential's vibrations, and are unsure by about 10 kJ/mol. ", "forms": [{"form": "[Ca(C₃H₂O₄)(H₂O)₇]", "spin": "singlet", "shape": "square antiprismatic", "donors": {"carboxyl O of C₃H₂O₄": 1, "H₂O": 7}, "free_energy_kJ_per_mol": 0}, {"form": "[Ca(C₃H₂O₄)(H₂O)₅]", "spin": "singlet", "shape": "capped trigonal prismatic", "donors": {"carboxyl O of C₃H₂O₄": 2, "H₂O": 5}, "free_energy_kJ_per_mol": 5}]}, "its_clusters_with_outer_waters": [{"hydrogen_bonds_given_to_the_outer_waters": 9, "hydrogen_bonds_taken_from_them": 9, "ωB97M-V_charge_on_them_e": -0.12, "B3LYP-D4_bonds_to_the_centre_Å": {"carboxyl O of C₃H₂O₄": [2.404], "H₂O": [2.427, 2.463, 2.485, 2.529, 2.579, 2.579, 2.593]}, "ωB97M-V_chemical_potential_less_that_with_no_outer_waters_kJ_per_mol": -5.8}], "the_first_cluster's_B3LYP-D4_atoms_Å": "Ca 0.000 0.000 0.000; O -0.032 -1.263 2.045; C 0.000 -0.861 3.249; O 0.934 -0.160 3.719; C -1.188 -1.238 4.129; C -2.471 -0.730 3.470; O -3.299 -1.574 3.021; O -2.616 0.522 3.376; H -1.220 -2.332 4.222; H -1.083 -0.788 5.124; O 0.967 2.045 -0.973; O 1.915 -0.861 -1.409; O -0.906 1.738 1.432; O -0.231 -2.437 -0.857; O -2.497 -0.617 0.186; O -1.013 0.290 -2.250; O 2.059 0.644 1.413; H 0.780 2.978 -0.708; H 1.105 2.054 -1.934; H 2.776 -0.927 -0.928; H 1.549 -1.764 -1.458; H -1.486 1.405 2.147; H -1.409 2.468 0.995; H -0.367 -3.084 -0.125; H -1.024 -2.510 -1.422; H -3.110 0.118 0.422; H -2.628 -1.251 0.912; H -1.556 -0.476 -2.532; H -0.301 0.411 -2.921; H 2.224 1.599 1.413; H 1.778 0.411 2.338; O -2.664 -1.914 -2.198; H -2.881 -1.492 -1.333; H -3.496 -2.234 -2.575; O -2.201 3.746 0.093; H -3.055 3.936 0.547; H -2.442 3.280 -0.748; O 0.954 0.756 6.303; H 1.863 1.059 6.446; H 0.945 0.420 5.373; O 1.346 0.693 -3.580; H 1.730 0.060 -2.928; H 1.608 0.372 -4.455; O 4.051 -0.831 0.281; H 4.803 -0.270 0.039; H 3.448 -0.248 0.805; O 0.371 4.578 -0.108; H 0.470 5.273 -0.775; H -0.603 4.439 -0.019; O -2.956 -4.219 2.603; H -3.684 -4.446 2.006; H -3.079 -3.254 2.802; O -4.624 3.901 1.406; H -4.640 2.910 1.390; H -5.362 4.178 0.842; O -4.284 1.207 1.340; H -3.727 1.026 2.143; H -5.010 0.552 1.434; O -0.451 -3.892 1.459; H -1.354 -4.109 1.789; H -0.297 -2.980 1.799; O -5.783 -1.033 2.038; H -4.890 -1.256 2.405; H -5.936 -1.683 1.336; O -2.754 2.404 -2.212; H -3.638 2.007 -2.184; H -2.131 1.636 -2.238"}], "run_times": ["a search by a learned potential (OrbMol-v2, with a cheap continuum), with single points by B3LYP-D4 in C-PCM water in PySCF, 3 runs (3 to 28 atoms): 18 to 263 s each on 8 vCPUs (AMD EPYC).", "relaxation of the likeliest forms by B3LYP-D4 in C-PCM water, in PySCF, 3 runs (22 to 28 atoms): 233 to 1,302 s each on 8 vCPUs (AMD EPYC).", "a search by a learned potential (OrbMol-v2, with a cheap continuum), with single points and forces by B3LYP-D4 in C-PCM water in PySCF (28 atoms): 265 s on 8 vCPUs (AMD EPYC).", "relaxation of the likeliest forms by B3LYP-D4 in C-PCM water, in PySCF, 2 runs (3 to 9 atoms): 17 to 71 s each on 4 vCPUs (AMD EPYC).", "vibrations by B3LYP-D4 in C-PCM water, in PySCF, 2 runs (3 to 9 atoms): 5 to 139 s each on 4 vCPUs (AMD EPYC).", "def2-TZVPD single points in PySCF, in four functionals in SMD water, and in ωB97M-V also in C-PCM and a vacuum, 11 runs (3 to 28 atoms): 11 to 1,886 s each on 4 vCPUs (AMD EPYC, Intel Xeon).", "vibrations by B3LYP-D4 in C-PCM water, in PySCF, 7 runs (22 to 31 atoms): 368 to 1,338 s each on 16 vCPUs (AMD EPYC, Intel Xeon).", "a search of outer waters by a learned potential (OrbMol-v2, with a cheap continuum), 9 runs (45 to 67 atoms): 874 to 1,739 s each on 32 vCPUs (AMD EPYC).", "relaxation with outer waters by B3LYP-D4 in C-PCM water, in PySCF, 7 runs (45 to 64 atoms): 764 to 1,506 s each on 16 vCPUs (AMD EPYC, Intel Xeon).", "def2-TZVPD single points in PySCF, in three functionals in SMD water, 6 runs (61 to 67 atoms): 722 to 2,030 s each on 32 vCPUs (AMD EPYC).", "vibrations with outer waters by B3LYP-D4 in C-PCM water, in PySCF, 13 runs (45 to 67 atoms): 1,426 to 3,778 s each on 32 vCPUs (AMD EPYC, Intel Xeon).", "def2-TZVPD single points in PySCF, in three functionals in SMD water, 3 runs (45 atoms): 601 to 664 s each on 16 vCPUs (AMD EPYC).", "a search by a learned potential (OrbMol-v2, with a cheap continuum), with single points by B3LYP-D4 in C-PCM water in PySCF (31 atoms): 640 s on 16 vCPUs (AMD EPYC).", "relaxation of the likeliest forms by B3LYP-D4 in C-PCM water, in PySCF, 2 runs (28 to 31 atoms): 627 to 1,908 s each on 16 vCPUs (AMD EPYC).", "a search by a learned potential (OrbMol-v2, with a cheap continuum), with single points and forces by B3LYP-D4 in C-PCM water in PySCF, 2 runs (31 atoms): 763 to 774 s each on 16 vCPUs (AMD EPYC).", "def2-TZVPD single points in PySCF, in four functionals in SMD water, and in ωB97M-V also in C-PCM and a vacuum, 5 runs (28 to 31 atoms): 550 to 1,044 s each on 8 vCPUs (AMD EPYC, Intel Xeon).", "relaxation with outer waters by B3LYP-D4 in C-PCM water, in PySCF, 2 runs (61 to 67 atoms): 803 to 1,092 s each on 32 vCPUs (AMD EPYC)."]}